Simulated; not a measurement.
{"formula": "CuSbS", "space_group": "Pnma", "property": "electric field gradients and quadrupole couplings", "method": {"name": "r²SCAN", "program": "dft", "known_error": "In our tests on 74 crystals, 83 quadrupole couplings of various elements lay typically 10% from the measured ones, and within 25% four times in five, though small ones can be far off."}, "notes": ["The gradients are for atoms at rest. Vzz is the tensor's principal value of largest size. A coupling is the size of eQVzz/h, for the isotope's tabulated quadrupole moment Q (Stone, IAEA, INDC(NDS)-0833, 2021).", "Spin–orbit coupling is left out, which can move the gradients at and beside Sb. In our tests it moved some heavy elements' by next to nothing, and Bi's in Bi₂Se₃ by over half.", "The remaining notes are on the crystal's structure and ground state.", "r²SCAN puts Cu's and Ag's filled d levels too high, so such a compound's gap is typically 0.6 to 1.1 eV too narrow, and can close."], "caution": "Some of these results are doubtful; see the notes after them.", "structure": {"cell": {"a": 11.939, "b": 3.996, "c": 5.652}, "sites": [["Cu", "4c", 0.1869, 0.25, 0.0387], ["Sb", "4c", 0.0138, 0.25, 0.3227], ["S", "4c", 0.3191, 0.25, 0.3308]], "relaxed_in": "r²SCAN", "starting_structure": "a calculated one from the Alexandria database"}, "values": {"sites": {"Cu": {"Vzz_1e21_V_per_m2": 6.26, "asymmetry": 0.37, "Vzz_axis": "at 74° to its shortest bond (to S)", "isotope": "63Cu", "quadrupole_coupling_size_MHz": 33.3, "highest_NQR_line_MHz": 17.0}, "Sb": {"Vzz_1e21_V_per_m2": 25.3, "asymmetry": 0.67, "isotope": "121Sb", "quadrupole_coupling_size_MHz": 332, "highest_NQR_line_MHz": 92.6}, "S": {"Vzz_1e21_V_per_m2": 12.6, "asymmetry": 0.1, "isotope": "33S", "quadrupole_coupling_size_MHz": 21.1, "highest_NQR_line_MHz": 10.6}}}, "ground_state": {"method": "r²SCAN", "program": "dft", "energy_above_hull_meV_per_atom": 39, "magnetic_order": "none"}, "notes_on_the_results": {"notes": ["By Löwdin's projections, Cu's d orbitals hold 9.78 electrons, and dxy + dx²−y² − (dxz + dyz)/2 − dz² is +0.01, with z along the axis of Vzz. These counts move charge from anions to cations, so they compare only between sites with like neighbours, and to about 0.03 electron. A positive imbalance makes Vzz more positive, but uneven p orbitals, which aren't counted, often outweigh it.", "At Sb and S, a coarser mesh of k-points may change the gradient by up to a quarter, or by 0.04 × 10²¹ V/m² where it is small."]}, "run_times": {"this_property": ["r²SCAN single point with electric field gradients, 2 runs (12 atoms): 12 s (324 k-points) and 15 s (672 k-points) on 16 vCPUs (AMD EPYC).", "r²SCAN single point (12 atoms, 324 k-points): 16 s on 16 vCPUs (AMD EPYC).", "Together these used 11 vCPU-minutes."]}}